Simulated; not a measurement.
{"formula": "BaSm2O4", "space_group": "Pnma", "property": "effective masses", "method": {"name": "r²SCAN without spin–orbit coupling or phonons, as the bare bands' conductivity masses, averaged over each edge's carriers at 300 K", "program": "Our DFT code and BoltzTraP2 26.3.1"}, "notes": ["A carrier's mass is the harmonic mean over directions.", "The distance to the next band is the least at one k-point, among the states within 0.1 eV of the edge.", "A density-of-states mass gives the effective density of states at 300 K, and can lie under the conductivity mass where a band isn't parabolic.", "Real 4f levels, which are left out, can lie within the gap, and then take the place of a band edge.", "The remaining notes are on the crystal's structure and ground state.", "Sm is calculated as trivalent, with its 4f electrons held in the core, so their moment and levels are left out. Its PAW file is pslibrary's, regenerated with an added f projector that was set by agreement with VASP.", "Sm's empty 4f level may really lie below the conduction band, and narrow the gap.", "The gap in r²SCAN is usually too narrow, unless a real 4f level lies inside it."], "caution": "Some of these results are doubtful; see the notes after them.", "values": {"electron_mass_mₑ": 0.7, "electron_masses_by_direction_mₑ": {"along b": 0.45, "along c": 0.83, "along a": 1.1}, "electron_density_of_states_mass_mₑ": 0.74, "effective_density_of_conduction_states_at_300_K_per_cm3": 1.6e+19, "conduction_bottom_at": "Γ", "distance_to_the_next_conduction_band_eV": 0.37, "hole_mass_mₑ": 4.2, "hole_masses_by_direction_mₑ": {"along b": 3.9, "along a": 4.2, "along c": 4.5}, "hole_density_of_states_mass_mₑ": 3.7, "effective_density_of_valence_states_at_300_K_per_cm3": 1.8e+20, "valence_top_at": "Γ", "distance_to_the_next_valence_band_eV": 0.0}, "structure": {"cell": {"a": 10.553, "b": 3.554, "c": 12.365}, "sites": [["Ba", "4c", 0.2483, 0.25, 0.1479], ["Sm", "4c", 0.0779, 0.25, 0.3888], ["Sm", "4c", 0.0765, 0.25, 0.8888], ["O", "4c", 0.0709, 0.25, 0.5759], ["O", "4c", 0.2888, 0.25, 0.8333], ["O", "4c", 0.3795, 0.25, 0.5184], ["O", "4c", 0.484, 0.25, 0.2827]], "relaxed_in": "r²SCAN", "starting_structure": "a calculated one from the Materials Project"}, "ground_state": {"method": "r²SCAN", "program": "our DFT code", "energy_above_hull_meV_per_atom": 0, "magnetic_order_without_4f_moments": "none"}, "notes_on_the_results": {"notes": ["The remaining notes are on the crystal's structure and ground state.", "Learned potentials relaxed some other structures of this formula and put them higher, and DFT didn't calculate them, so one may still be lower."], "on_the_method": {"known_error": "We have no test on bands as narrow as its holes', whose masses depend strongly on the functional, and whose real carriers often hop as small polarons."}}, "run_times": {"this_property": ["Our DFT code, r²SCAN single point with band energies, 6 runs (28 atoms, 24 k-points): from 11 s (bands at 30 k-points) to 66 s (bands at 320 k-points) on 16 vCPUs (AMD EPYC), summing to 4.3 min.", "BoltzTraP2, band interpolation and Boltzmann transport (28 atoms, 14 bands, 521 irreducible k-points): 16 s on 4 vCPUs (AMD EPYC).", "Together these used 71 vCPU-minutes."]}}